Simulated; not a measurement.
{"formula": "TeSeO4", "space_group": "Pmmn", "property": "spin–orbit splittings at the band edges", "method": {"name": "r²SCAN with spin–orbit coupling", "program": "dft", "known_error": "In our tests on 11 semiconductors with no atom heavier than tellurium, r²SCAN's split-off energies were typically 5% under the measured ones (in Carrier and Wei, arXiv:cond-mat/0403409), while its gaps are usually too narrow, and its spin splittings have had only one test against measurement (Sakano et al., arXiv:1205.3005)."}, "notes": ["The bands, and so the gap, were made self-consistent with spin–orbit coupling, with no atom moved.", "The crystal has an inversion, which with time reversal keeps every level twofold, so no band's spins are split.", "Coordinates of k are in the reciprocal axes of the conventional cell.", "The remaining notes are on the crystal's structure and ground state.", "The gap in r²SCAN+rVV10 is typically 20 to 30% too narrow, by our tests."], "structure": {"origin_choice": 2, "cell": {"a": 6.686, "b": 6.771, "c": 4.1}, "sites": [["Te", "2a", 0.25, 0.25, 0.2202], ["Se", "2b", 0.25, 0.75, 0.469], ["O", "4e", 0.25, 0.5642, 0.1889], ["O", "4f", 0.0524, 0.25, 0.5445]], "relaxed_in": "r²SCAN+rVV10", "starting_structure": "a calculated one from the Alexandria database"}, "values": {"r²SCAN_gap_without_the_coupling_eV": 3.02, "r²SCAN_gap_with_the_coupling_eV": 2.98, "valence_top_at": "near k = (0, 0.37, 0.5)", "conduction_bottom_at": "near k = (0.25, 0, 0)", "valence_spin_splitting_meV": 0, "valence_spin_splitting_coefficient_α_eV_Å": 0, "conduction_spin_splitting_meV": 0, "conduction_spin_splitting_coefficient_α_eV_Å": 0}, "ground_state": {"method": "r²SCAN+rVV10", "program": "dft", "energy_above_hull_meV_per_atom": 94, "magnetic_order": "none"}, "notes_on_the_results": {"notes": ["Without the coupling, neither edge is a threefold level that lies clear of the other bands, so no split-off energy is given.", "The remaining notes are on the crystal's structure and ground state.", "The crystal lies 94 meV per atom above another structure of this formula, one from the Materials Project in space group Cc, whose strongest bonds, judged by their lengths, form a three-dimensional network."]}, "run_times": {"this_property": ["r²SCAN single point, 2 runs (12 atoms): 7 s (54 k-points) and 12 s (192 k-points) on 4 vCPUs (AMD EPYC).", "r²SCAN single point with band energies, 3 runs (12 atoms, 54 k-points): from 8 s (bands at 7 k-points) to 15 s (bands at 95 k-points) on 4 vCPUs (AMD EPYC), summing to 32 s.", "r²SCAN+SOC single point with band energies (12 atoms, 54 k-points, with a search for the band edges over many further k-points): 8 s on 16 vCPUs (AMD EPYC).", "Together these used 5.5 vCPU-minutes."]}}